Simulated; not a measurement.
{"formula": "LaFe2SnO6", "space_group": "P1", "property": "magnetocrystalline anisotropy and orbital moments", "method": {"name": "r²SCAN with spin–orbit coupling, by second variation with a local stand-in for r²SCAN's exchange–correlation kernel in the spins' response", "program": "dft", "known_error": "On insulators with first-row d³ or high-spin d⁵ ions in our tests, it missed the measured anisotropy by up to 0.35 meV per magnetic atom."}, "notes": ["The finest k-mesh has 2,744 points, with 78 empty bands and a smearing of 0.1 eV.", "The remaining notes are on the crystal's structure and ground state.", "In our tests on oxides, the gap in r²SCAN with a U missed measured ones by 0.5 eV on average, and was about as often too wide as too narrow.", "r²SCAN+U can choose the wrong magnetic order, or give one to a crystal that really has none."], "caution": "Some of these results are doubtful; see the notes after them.", "structure": {"cell": {"a": 5.412, "b": 5.415, "c": 5.744, "alpha": 116.78, "beta": 91.15, "gamma": 119.84}, "sites": [["La", "1a", 0, 0, 0], ["Fe", "1a", 0.2243, 0.4511, 0.6675], ["Fe", "1a", 0.7428, 0.4782, 0.1989], ["Sn", "1a", 0.5261, 0.0558, 0.572], ["O", "1a", 0.1273, 0.5861, 0.397], ["O", "1a", 0.3912, 0.3307, 0.8762], ["O", "1a", 0.4425, 0.2806, 0.4021], ["O", "1a", 0.5481, 0.9327, 0.8683], ["O", "1a", 0.8255, 0.967, 0.4013], ["O", "1a", 0.9435, 0.4932, 0.8649]], "relaxed_in": "r²SCAN+U (U = 2.5 eV on Fe)", "starting_structure": "a calculated one from the Alexandria database"}, "values": {"anisotropy_constant_MJ_per_m3": null}, "ground_state": {"method": "r²SCAN+U", "program": "dft", "energy_above_hull_meV_per_atom": 86, "magnetic_order": "ferrimagnetic"}, "notes_on_the_results": {"notes": ["None of the figures below is given as a value, since r²SCAN loses the gap that the crystal has in its ground state.", "Spin–orbit coupling is added to the collinear state by second variation. In r²SCAN the spin moments within atomic spheres are Fe1 3.77, Fe2 −3.36, O2 0.08, O3 0.04, O4 0.09, O5 0.04, O6 0.09 μB. This calculation leaves out the U, so its moments and gap differ from the ground state's. The net spin moment gives μ₀M = 0.07 T.", "The easiest direction comes out as [1 0.45 0.47]. Spins along [0.15 1 0.54] cost 0.354 meV per magnetic atom more, and along [−0.57 −0.51 1], the hardest, 0.383. The barrier between the first two is K = 0.92 MJ/m³, to within about 0.02 from the k-points and their smearing.", "Orbital moments within atomic spheres, in second variation, with the spins along [1 0.45 0.47] and then along [0.15 1 0.54], and positive where parallel to the atom's spin: Fe1 0.022 and 0.021; Fe2 0.053 and 0.035 μB.", "In the calculated order, spins are opposed in all of the Fe1–Fe2 pairs at 3.81 Å and in all at 3.88 Å. An element's sites are numbered as they come in the structure. The real crystal's pattern can be another.", "The remaining notes are on the crystal's structure and ground state.", "The lowest calculated mixture of competing phases rests on the fitted energy of Fe, with which that metal's compounds are usually off by 0.1 eV for each of its atoms, and seldom by over 0.3. Alloys and other metal-rich compounds of Fe are left out in r²SCAN+U, and one of them might lower the mixture."]}, "run_times": {"this_property": ["r²SCAN single point with force-theorem magnetic anisotropy, 3 runs (10 atoms, spin-polarised): from 46 s (100 k-points) to 7.0 min (7×7×7 k-mesh, 14×14×14 k-mesh for the non-self-consistent bands) on 16 vCPUs (AMD EPYC), summing to 9.8 min.", "pymatgen, Ewald sums of magnetic dipoles: 1 s on 4 vCPUs (AMD EPYC).", "Together these used 2.6 vCPU-hours."]}}